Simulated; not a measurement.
{"formula": "CoRhPt2", "space_group": "Cmmm", "property": "orbital make-up of the electronic states", "method": {"name": "r²SCAN, with Löwdin's projections of the states", "program": "our DFT code", "known_error": "In our tests on 61 crystals, our DFT code and VASP agreed within 0.05 eV on a centre and 1 point on a share nine times in ten, but another choice of orbitals often changes a share by 10 to 60% of itself, and typically moves a centre by 0.1 eV, or by 0.3 for an early metal's d and 0.7 for a metal's p."}, "notes": ["Our DFT code projects the states on free atoms' orbitals, made orthogonal by Löwdin's method, and our own script averages over energy, so counts and shares are approximate.", "A shell's centre is the mean energy of the middle 80% of its filled states, over all its element's atoms, and its marks are the means around their 10% and 90% points. Its count includes its share of the bonds, so a formally empty shell has one too.", "Energies are from the Fermi level, and states are counted down to −12 eV. A shell may have gaps between its marks, so its centre is a mean and needn't be a level. Weight in a distant band can pull a mark far out, and the centre too.", "Densities of states are of both spins, and are converged to about 5%, except beside narrow peaks and in dips. Those at the Fermi level are averaged over about 0.1 eV, so beside a steep edge they take in its tail.", "The rest of the states lies in shells that aren't named, such as most elements' outer s, or in no orbital, as between the atoms. Most metals' empty p shells aren't projected on, so their neighbours' counts and shares take in part of that weight.", "These states are calculated without spin–orbit coupling, which would split Pt 5d.", "The remaining notes are on the crystal's structure and ground state.", "r²SCAN puts the magnetic metals Cr, Fe and Co too low in energy beside many of their compounds, so one that has been made can seem unstable, most of all where that element is among its competing phases.", "r²SCAN can give a metal moments that are too large, or that the real one lacks, and can choose the wrong order."], "structure": {"cell": {"a": 5.388, "b": 7.7, "c": 2.705}, "sites": [["Co", "2a", 0, 0, 0], ["Rh", "2b", 0.5, 0, 0], ["Pt", "4f", 0.25, 0.25, 0.5]], "relaxed_in": "r²SCAN", "starting_structure": "a calculated one from the Alexandria database"}, "values": {"filled_shells": {"Co 3d": {"electrons_per_atom": 7.6, "centre_eV": -2.76, "lower_mark_eV": -5.1, "upper_mark_eV": -0.7}, "Rh 4d": {"electrons_per_atom": 8.2, "centre_eV": -2.91, "lower_mark_eV": -5.9, "upper_mark_eV": -0.7}, "Pt 5d": {"electrons_per_atom": 8.9, "centre_eV": -3.83, "lower_mark_eV": -6.2, "upper_mark_eV": -1.2}}, "states_at_the_fermi_level_per_eV_per_atom": 0.91, "mean_states_per_eV_per_atom_in_ranges_from_the_fermi_level": {"−1.5 to 0 eV": 1.22, "−0.3 to 0 eV": 0.93, "0 to 0.3 eV": 0.95, "0 to 1.5 eV": 0.86}, "shares_at_the_fermi_level_percent": {"Pt 5d": 33, "Rh 4d": 33, "Co 3d": 28, "the rest": 7}, "states_at_the_fermi_level_per_eV_per_atom_of_its_element": {"Co 3d": 1.01, "Rh 4d": 1.18, "Pt 5d": 0.6}}, "ground_state": {"method": "r²SCAN", "program": "our DFT code", "energy_above_hull_meV_per_atom": 8, "magnetic_order": "ferromagnetic"}, "notes_on_the_results": {"notes": ["Within 1.5 eV of the Fermi level the density of states, per eV and atom and averaged over about 0.1 eV, is highest (1.64) at −1.20 eV. Within 1.5 eV of the Fermi level it is lowest (0.38) at the upper end of that range."]}, "run_times": {"this_property": ["Our DFT code, r²SCAN single point with density of states (4 atoms, 832 k-points, 5,400-point k-mesh for the density of states, spin-polarised): 29 s on 16 vCPUs (AMD EPYC)."]}}